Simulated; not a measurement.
{"material": "amorphous Ti₆₈Nb₁₈Al₁₄ oxide", "nominal_atomic_percent": {"Al": 4.64, "Nb": 5.96, "O": 66.89, "Ti": 22.52}, "how_its_cells_were_made": "The learned potential PET-MAD-S 1.6 cooled 6 melts of about 98 atoms (starting temperature 3000 to 3300 K) at 67 to 73 K/ps, with its pressure corrected to DFT's, to 45% of their starting temperature, and then to 300 K in a few ps. VASP, in r²SCAN+rVV10 without spin, then relaxed each glass's atoms and volume at 0 K. Springs kept the hot anions from pairing. So fast a quench leaves more disorder than a real glass has, and the composition may really crystallise or unmix.", "cell": "Number 3 of 6. One cell's values scatter about the glass's.", "atoms_in_the_cell": {"Al": 4, "Nb": 6, "O": 65, "Ti": 22}, "structure": {"method": "A learned potential's quench, last relaxed in r²SCAN+rVV10 by our DFT code.", "cubic_cell_side_angstrom": 10.367, "positions_angstrom": {"Al": [[8.04, 8.2, 4.81], [1.44, 1.01, 8.1], [3.12, 10.09, 10.03], [7.75, 4.99, 4.9]], "Nb": [[5.76, 7.92, 7.58], [7.83, 6.49, 9.96], [2.31, 7.67, 7.75], [8.24, 9.29, 1.97], [4.12, 0.13, 6.91], [1.5, 4.5, 9.25]], "O": [[5.74, 6.22, 6.74], [5.94, 1.46, 2.82], [7.21, 10.35, 0.61], [1.87, 3.99, 3.86], [0.14, 4.7, 5.77], [9.43, 9.1, 5.6], [1.17, 2.83, 7.9], [9.01, 7.83, 3.2], [3.81, 8.46, 0.24], [7.18, 8.75, 6.63], [7.66, 9.94, 3.76], [6.49, 1.9, 9.08], [0.14, 5.2, 2.19], [0.33, 7.38, 7.55], [3.8, 6.02, 4.2], [8.73, 4.11, 3.71], [8.66, 2.33, 8.07], [6.42, 7.96, 9.43], [2.2, 9.36, 8.62], [4.29, 3.61, 2.72], [4.54, 6.24, 1.66], [6.15, 2.81, 5.11], [8.38, 10.06, 8.76], [5.64, 3.93, 7.94], [3.81, 8.51, 3.28], [0.44, 1.02, 9.63], [3.15, 1.24, 8.9], [4.54, 0.4, 0.61], [1.07, 9.86, 3.79], [0.13, 2.68, 2.5], [7.07, 4.0, 1.79], [1.9, 10.2, 1.01], [3.32, 4.03, 8.71], [9.69, 10.33, 1.68], [4.84, 3.03, 0.36], [6.35, 7.81, 4.37], [6.24, 5.28, 4.03], [6.19, 8.36, 1.78], [0.05, 0.31, 7.17], [5.03, 9.73, 8.51], [1.71, 7.57, 1.77], [8.82, 5.07, 0.26], [2.47, 5.87, 6.84], [1.09, 6.64, 4.28], [7.52, 1.06, 6.17], [2.35, 0.65, 6.46], [10.23, 4.85, 8.23], [1.78, 6.5, 9.44], [8.03, 4.07, 6.43], [2.38, 2.23, 1.34], [8.19, 6.53, 8.15], [8.51, 6.51, 5.43], [5.05, 0.12, 5.23], [5.05, 1.74, 7.19], [8.65, 7.84, 0.66], [10.16, 2.21, 5.46], [4.14, 8.48, 6.63], [0.66, 3.54, 0.19], [8.86, 2.23, 0.68], [6.24, 5.48, 10.19], [4.05, 6.82, 8.5], [1.83, 8.44, 6.03], [2.62, 4.93, 0.7], [3.36, 0.78, 3.15], [3.85, 4.15, 5.86]], "Ti": [[4.61, 2.56, 8.94], [9.6, 6.17, 6.97], [1.79, 3.81, 1.93], [5.69, 9.23, 0.3], [0.56, 1.3, 0.96], [6.45, 0.92, 4.47], [0.25, 6.91, 2.76], [8.61, 10.16, 7.0], [4.33, 5.2, 7.41], [8.06, 1.27, 9.67], [0.84, 9.82, 5.6], [9.97, 3.24, 7.05], [5.09, 7.27, 3.31], [8.91, 3.85, 1.65], [2.34, 5.46, 5.0], [2.99, 6.86, 0.67], [0.03, 3.48, 4.25], [2.49, 9.62, 2.72], [5.48, 4.56, 1.2], [4.96, 4.06, 4.38], [6.92, 2.68, 7.13], [4.35, 1.72, 1.98]]}}, "density": {"method": "The volume that VASP's r²SCAN+rVV10 gave after the learned potential's quench.", "known_error": "It was 4% from the measured density (root mean square) in 45 oxide glasses and dense films.", "g_per_cm3": 4.11}, "thermal_conductivity": {"method": "Calculated by the harmonic theory of Allen and Feldman, in r²SCAN+rVV10 without spin, by our plane-wave PAW DFT code. That relaxed the cell's atoms again at its volume, to 0.003 eV/Å, and found its force constants by perturbation theory, at 500 eV and Γ. They were interpolated to 4×4×4 wavevectors, with the long-ranged forces of the Born charges. A mode's diffusivity sums its couplings to the others by the heat flux, and we gave that sum's delta function a Gaussian's standard deviation of 1.3 meV, which is four spacings of the lower half of the modes. The modes have Bose–Einstein statistics, and the structure is frozen at every temperature. Anharmonicity, the long free paths of sound waves, any electrons' heat and a film's interfaces are left out.", "known_error": "It usually reads low, and it failed its check on films. For about 55 bulk oxide glasses at room temperature, it gave a median 0.8 of the measured value, and 0.65 to 1.1 for eight in ten. About a quarter of those were measured as diffusivities, which we multiplied by our own heat capacities. For 19 oxide and nitride films the median was 0.8 too, but that range was 0.5 to 1.6, and it predicted the changes between one laboratory's films no better than assuming none. In–Zn and In–Ga–Zn oxides read 0.45 to 0.75, and no oxide of Hf or Zr could be checked. Other temperatures are nearly unchecked, and the cold values can be much lower still, as Si₃N₄'s was at 100 K.", "at_300_k_w_per_m_k": 1.14, "along_x_y_and_z_at_300_k_w_per_m_k": [1.19, 1.08, 1.14], "by_temperature_w_per_m_k": {"100 K": 0.491, "150 K": 0.733, "200 K": 0.912, "250 K": 1.04, "300 K": 1.14, "400 K": 1.26, "500 K": 1.33, "600 K": 1.37}}, "dielectric_response": {"method": "Perturbation theory in r²SCAN+rVV10 by our DFT code, on a shifted 2×2×2 mesh, with the ions' part from the harmonic modes at Γ. One soft mode can dominate that part in a cell.", "known_error": "These weren't themselves checked against measurements. In 356 oxide cells both constants were a median 2% above those of a method in VASP, whose static constant erred by about 25% against measured oxides. That one was 1.6 to 1.8 times too high for five of nine films with much La or Zr, and only 0.4 to 0.6 of the four highest measured constants, those of Nb₂O₅, SrTa₂O₆, LaLuO₃ and a bismuth borate.", "electronic_dielectric_constant": 5.17, "static_dielectric_constant": 24.5, "mean_born_charges_e": {"Al": 3.56, "Nb": 6.25, "O": -2.53, "Ti": 5.13}}, "run_times": ["r²SCAN+rVV10 relaxation, perturbation theory with a field and Allen–Feldman sums in our DFT code (97 atoms): 465 s on 16 vCPUs (AMD EPYC)."]}